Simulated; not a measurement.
{"formula": "MnAl2Br2Cl6", "space_group": "C2/m", "property": "Bader charges", "method": {"name": "r²SCAN+U+rVV10 (U = 1.7 eV on Mn), with Bader's analysis of the density", "program": "our DFT code", "known_error": "In our tests on over 100 crystals, our DFT code's and VASP's mean charges of an element differed by 0.01 e in the median, and by about 0.3 e at most, in perchlorates, where our DFT code's match a calculation with all the electrons."}, "notes": ["A Bader charge is not an oxidation state: in a salt it's usually smaller, and in an alloy it also counts how the atoms share the space.", "Our own script averages the atoms' charges, and gives any maximum of the density on a bond between two like atoms of a non-metal or metalloid to those atoms.", "The remaining notes are on the crystal's structure and ground state.", "In our tests on five chlorides and bromides, the gap in r²SCAN with a U was up to 1.5 eV too narrow.", "r²SCAN+U+rVV10 can choose the wrong magnetic order, or give one to a crystal that really has none."], "caution": "The crystal's structure or ground state is in some doubt; see the notes after the results.", "values": {"mean_charges_e": {"Mn": 1.43, "Al": 2.43, "Br": -0.75, "Cl": -0.8}, "mean_basin_volumes_Å3": {"Mn": 11.8, "Al": 4.7, "Br": 36.6, "Cl": 33.7}}, "structure": {"cell": {"a": 12.827, "b": 7.712, "c": 6.151, "beta": 93.64}, "sites": [["Mn", "2a", 0, 0, 0], ["Al", "4i", 0.1782, 0, 0.6394], ["Br", "4i", 0.1784, 0, 0.2626], ["Cl", "4i", 0.3352, 0, 0.7578], ["Cl", "8j", 0.0876, 0.2161, 0.7572]], "relaxed_in": "r²SCAN+U+rVV10 (U = 1.7 eV on Mn)", "starting_structure": "a calculated one from the Open Quantum Materials Database"}, "ground_state": {"method": "r²SCAN+U+rVV10", "program": "our DFT code", "energy_above_hull_meV_per_atom": 48, "magnetic_order": "antiferromagnetic"}, "notes_on_the_results": {"notes": ["The basins leave out 2% of the cell, where the density is under 0.001 electrons per bohr³.", "The remaining notes are on the crystal's structure and ground state.", "The crystal's relaxation moved far from the starting structure."]}, "run_times": {"this_property": ["Our DFT code, r²SCAN+U+rVV10 single point with Bader charges (22 atoms, 72 k-points, spin-polarised): 55 s on 16 vCPUs (Intel Xeon)."]}}